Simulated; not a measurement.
{"formula": "Sm2Rh3Ge", "space_group": "R-3m", "property": "optical response and colour of a metal", "method": {"name": "r²SCAN", "program": "our DFT code", "known_error": "In our tests on 21 metals, its reflectance near 633 nm missed the measured one by 4 percentage points in the median, but by 19 to 28 in copper, TiN and AuAl₂, and in an earlier test by 38 in VN."}, "notes": ["The spectrum is that of independent particles, without local fields or spin–orbit coupling. The free electrons' damping isn't calculated, but taken as 0.1 eV. The transitions between bands are smeared by 0.1 eV, and their lifetimes, which would smooth peaks and dips, are left out.", "A reflectance is a flat surface's at normal incidence, and the colour is that of its mirror reflection in daylight. They and ε are means over polarisations. The film is free-standing and has that mean ε, and the sunlight is AM1.5G. The sphere is far smaller than the wavelength, and a value for a range is a mean over photon energy.", "The 4f electrons of Sm are held in the core, so every transition from or to them is missing.", "The lowest plasmon is taken as the first energy at which ε₁ rises through zero with an ε₂ under 2, or under 5 if that zero is sharp. The strongest peak of energy loss can lie far higher. Over 8 eV ε₁ often grazes zero, so the plasmon can be many eV wide, and another zero could have counted. Its energy hasn't been tested against measurement.", "The remaining notes are on the crystal's structure and ground state.", "Sm is calculated as trivalent, with its 4f electrons held in the core, so their moment and levels are left out. Its PAW file is pslibrary's, regenerated with an added f projector that was set by agreement with VASP."], "values": {"unscreened_plasma_energy_of_free_electrons_eV": 4.46, "least_unscreened_plasma_energy_over_polarisations_eV": 3.74, "polarisation_of_plasmon_and_onset": "along c", "lowest_plasmon_eV": 13.03, "interband_onset_eV": null, "reflectance_percent": {"450 nm": 56, "550 nm": 57, "633 nm": 59, "650 nm": 59}, "permittivity_at_633_nm": {"ε1": -0.93, "ε2": 26}, "interband_ε2": {"0.5 eV": 36, "0.75 eV": 45, "1 eV": 31, "1.25 eV": 35, "1.5 eV": 32, "2 eV": 25, "3 eV": 14, "5 eV": 8.5}, "plasmonic_quality_−ε1/ε2_at_633_nm": 0.04, "colour_CIELAB": {"L*": 80, "a*": 1, "b*": 2, "C*": 2}, "sunlight_absorbed_by_an_opaque_piece_percent": 40, "daylight_through_a_10_nm_film_percent": 20, "width_of_hyperbolic_range_eV": 0.0, "absorption_of_a_small_sphere_in_water_um2_per_um3": {"400 to 700 nm": 14, "700 to 1350 nm": 3.9}, "mean_interband_ε2_from_800_to_2500_nm": 36}, "structure": {"cell": {"a": 5.621, "c": 11.892}, "sites": [["Sm", "6c", 0, 0, 0.3712], ["Rh", "9d", 0.5, 0, 0.5], ["Ge", "3a", 0, 0, 0]], "relaxed_in": "r²SCAN", "starting_structure": "a calculated one from the Materials Project"}, "ground_state": {"method": "r²SCAN", "program": "our DFT code", "energy_above_hull_meV_per_atom": 0, "magnetic_order_without_4f_moments": "none"}, "notes_on_the_results": {"notes": ["The free electrons' plasma energy is 4.46 eV (3.7 across c and 5.6 along c). The plasmon is given for light polarised along c, where the crystal conducts best. That polarisation's ε₁ first rises through zero at 2.35 eV, but with an ε₂ of 15 that is too damped to count as a plasmon. The lowest zero that is sharp, or has little loss, is the plasmon at 13.03 eV.", "Up to 8 eV, the mean ε₂ of the transitions between bands has a local peak of 44 at 0.7 eV. For light polarised along c, the ε₂ of the transitions between bands is already over 1 at 0.3 eV, the lowest energy that is looked at, so no onset is given. A clear window, in which it stays under 1 just above the plasmon, is looked for only where the plasmon lies under 5 eV.", "At 633 nm, by axis, ε is 1.5 + 31i across c and −5.7 + 18i along c.", "The absorption of a small sphere of it in water has no strong, clear peak between 0.5 and 5 eV, but rises to 60 μm² per μm³ by 5 eV. The sphere's plasmon needs ε₁ near −3.5 and a small ε₂.", "From 0.69 eV to 1.99 eV, ε₁ is negative for one polarisation and positive for another, and that is the widest of several such stretches. But to count as hyperbolic it has to be larger in size than ε₂ in both, and no such range is 0.05 eV wide. Within that stretch it comes nearest at 1.02 eV, where ε is 15 + 26i across c and −25 + 45i along c."]}, "run_times": {"this_property": ["Our DFT code, r²SCAN single point with independent-particle optics (6 atoms, 676 k-points, 58 empty bands): 27 min on 4 vCPUs (AMD EPYC)."]}}